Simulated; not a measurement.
{"formula": "Mg6PtIn3", "space_group": "Pnnm", "property": "optical response and colour of a metal", "method": {"name": "r²SCAN", "program": "dft", "known_error": "In our tests on 21 metals, its reflectance near 633 nm missed the measured one by 4 percentage points in the median, but by 19 to 28 in copper, TiN and AuAl₂, and in an earlier test by 38 in VN."}, "notes": ["The spectrum is that of independent particles, without local fields or spin–orbit coupling. The free electrons' damping isn't calculated, but taken as 0.1 eV. The transitions between bands are smeared by 0.1 eV, and their lifetimes, which would smooth peaks and dips, are left out.", "A reflectance is a flat surface's at normal incidence, and the colour is that of its mirror reflection in daylight. They and ε are means over polarisations. The film is free-standing and has that mean ε, and the sunlight is AM1.5G. The sphere is far smaller than the wavelength, and a value for a range is a mean over photon energy.", "The lowest plasmon is taken as the first energy at which ε₁ rises through zero with an ε₂ under 2, or under 5 if that zero is sharp. The strongest peak of energy loss can lie far higher. Over 8 eV ε₁ often grazes zero, so the plasmon can be many eV wide, and another zero could have counted. Its energy hasn't been tested against measurement."], "values": {"unscreened_plasma_energy_of_free_electrons_eV": 4.99, "least_unscreened_plasma_energy_over_polarisations_eV": 4.46, "polarisation_of_plasmon_and_onset": "along c", "lowest_plasmon_eV": 11.53, "interband_onset_eV": null, "reflectance_percent": {"450 nm": 76, "550 nm": 76, "633 nm": 79, "650 nm": 80}, "permittivity_at_633_nm": {"ε1": -23, "ε2": 18}, "interband_ε2": {"0.5 eV": 145, "0.75 eV": 87, "1 eV": 69, "1.25 eV": 48, "1.5 eV": 33, "2 eV": 17, "3 eV": 7.9, "5 eV": 2.3}, "plasmonic_quality_−ε1/ε2_at_633_nm": 1.3, "colour_CIELAB": {"L*": 90, "a*": 1, "b*": 1, "C*": 2}, "sunlight_absorbed_by_an_opaque_piece_percent": 20, "daylight_through_a_10_nm_film_percent": 21, "width_of_hyperbolic_range_eV": 0.0, "absorption_of_a_small_sphere_in_water_um2_per_um3": {"400 to 700 nm": 11, "700 to 1350 nm": 2.1}, "mean_interband_ε2_from_800_to_2500_nm": 71}, "structure": {"cell": {"a": 8.574, "b": 11.224, "c": 4.578}, "sites": [["Mg", "4g", 0.0269, 0.2347, 0], ["Mg", "4g", 0.2824, 0.8856, 0], ["Mg", "4g", 0.352, 0.5638, 0], ["Pt", "2a", 0, 0, 0], ["In", "2c", 0, 0.5, 0], ["In", "4g", 0.3515, 0.1697, 0]], "relaxed_in": "r²SCAN", "starting_structure": "a calculated one from the Alexandria database"}, "ground_state": {"method": "r²SCAN", "program": "dft", "energy_above_hull_meV_per_atom": 60, "magnetic_order": "none"}, "notes_on_the_results": {"notes": ["The free electrons' plasma energy is 4.99 eV (4.6 along a, 4.5 along b and 5.8 along c). The plasmon is given for light polarised along c, where the crystal conducts best. With the transitions between bands, the lowest plasmon lies at 11.53 eV, where that polarisation's ε₁ rises through zero and ε₂, with the free electrons' part, is 0.40.", "For light polarised along c, the ε₂ of the transitions between bands is already over 1 at 0.3 eV, the lowest energy that is looked at, so no onset is given. A clear window, in which it stays under 1 just above the plasmon, is looked for only where the plasmon lies under 5 eV.", "The absorption of a small sphere of it in water has no strong, clear peak between 0.5 and 5 eV, but rises to 197 μm² per μm³ by 5 eV. The sphere's plasmon needs ε₁ near −3.5 and a small ε₂."]}, "run_times": {"this_property": ["r²SCAN single point with independent-particle optics (20 atoms, 144 k-points, 72-point k-mesh for the optics, 254 bands, k·p interpolation between the k-points): 1.9 min on 16 vCPUs (Intel Xeon)."]}}